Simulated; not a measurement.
{"formula": "La7Sn", "space_group": "Fm-3m", "property": "relaxed structure and formation energy", "method": {"name": "r²SCAN", "program": "dft", "known_error": "On alloys and other crystals with few anions or none in our tests, it missed measured formation enthalpies by 0.05 eV per atom and volumes by 1.5% on average. Its competing phases and elements may have used any of our builds. Put on one zero, their energies agreed within 0.13 meV per atom in nine of ten, but about one magnetic run in fifty ended in another state."}, "notes": ["A learned potential took the relaxation's first steps, and DFT finished it. No distortion of lower symmetry was looked for, except any that an order of spins or orbitals brings, so the crystal may be unstable against one.", "The values with spin–orbit coupling rest on a further run, with no atom moved. All the others leave it out.", "The hull is built from a list of measured and predicted phases of these elements, in the same method. Most of those were relaxed by a learned potential and then loosely by DFT, which in a few left the potential's cell as it was.", "The states at the Fermi level are averaged over about 0.1 eV.", "A label such as La1 counts that element's sites, in the structure's order.", "The formation energy is relative to double hcp La and grey Sn.", "Our list of phases has no other structure of this formula, so none was compared.", "r²SCAN puts grey tin, the reference for Sn, about 0.1 eV per atom too far below white tin, the metal (against the real difference in Mehl et al., arXiv:2010.07168). So a metal's formation energy can be about 0.1 eV too high for each Sn atom, as our fit to measured intermetallics also finds, with a wide scatter. That changes its energy above the hull only where elemental Sn is a competing phase."], "values": {"formation_energy_eV_per_atom": -0.222, "energy_above_hull_meV_per_atom": 56, "cohesive_energy_eV_per_atom": 4.07, "band_gap_eV": 0.0, "states_at_fermi_level_per_eV_per_atom": 1.22, "unenhanced_sommerfeld_coefficient_mJ_per_K2_per_mol_of_atoms": 2.89, "density_g_per_cm3": 6.69, "volume_Å3_per_atom": 33.86, "magnetic_order": "none", "formation_energy_with_spin_orbit_eV_per_atom": -0.221, "band_gap_with_spin_orbit_eV": 0.0, "states_at_fermi_level_with_spin_orbit_per_eV_per_atom": 1.22, "dimensions_of_bonding": 3, "is_polar": false, "nearest_neighbours_Å": {"La–La": 3.63, "La–Sn": 3.63}, "neighbours": {"La1": "12 La at 3.63 Å [cuboctahedron]", "La2": "10 La at 3.63 Å and 2 Sn at 3.63 Å [cuboctahedron]", "Sn": "12 La at 3.63 Å [cuboctahedron]"}, "energy_above_that_mixture_meV_per_atom": 56}, "structure": {"cell": {"a": 10.271}, "sites": [["La", "4a", 0, 0, 0], ["La", "24d", 0, 0.25, 0.25], ["Sn", "4b", 0.5, 0.5, 0.5]], "relaxed_in": "r²SCAN", "before_relaxation": {"source": "a calculated one from the Alexandria database", "space_group": "Fm-3m", "cell": {"a": 10.257}, "sites": [["La", "4a", 0, 0, 0], ["La", "24d", 0, 0.25, 0.25], ["Sn", "4b", 0.5, 0.5, 0.5]]}}, "notes_on_the_results": {"notes": ["No lower state came from starting with parallel or opposed spins. The first, coarse run had moments, which died in the relaxation."]}, "run_times": {"relaxation_and_ground_state": ["The learned potential PET-MAD, first guess at the structure, which DFT may not use (8 atoms): 15 s on 4 vCPUs (Intel Xeon).", "r²SCAN single point, 15 runs: from 6 s (8 atoms, 128 k-points, light settings) to 53 s (16 atoms, 64 k-points, spin-polarised, light settings) on 4 vCPUs (AMD EPYC), summing to 4.5 min.", "r²SCAN single point, 2 runs (16 atoms, 64 k-points, spin-polarised, light settings): 14 to 27 s each on 16 vCPUs (AMD EPYC).", "r²SCAN relaxation, 2 runs (8 atoms, 5×5×5 k-mesh, spin-polarised, 4 steps): 16 to 18 s each on 4 vCPUs (AMD EPYC).", "r²SCAN single point with band energies (8 atoms, 6×6×6 k-mesh, bands at 47 k-points): 19 s on 4 vCPUs (AMD EPYC).", "r²SCAN single point with density of states (8 atoms, 4×4×4 k-mesh, 8×8×8 k-mesh for the density of states): 16 s on 4 vCPUs (AMD EPYC).", "r²SCAN+SOC single point with density of states (8 atoms, 4×4×4 k-mesh, 8×8×8 k-mesh for the density of states): 15 s on 16 vCPUs (AMD EPYC).", "Together these used 38 vCPU-minutes."]}}